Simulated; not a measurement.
{"formula": "ZnSnP2O7", "space_group": "P-1", "property": "relaxed structure and formation energy", "method": {"name": "r²SCAN", "program": "dft", "known_error": "On oxides and halides in our tests, it missed measured formation enthalpies by 0.07 eV per atom and volumes by 1% on average. Its competing phases and elements may have used any of our builds. Put on one zero, their energies agreed within 0.13 meV per atom in nine of ten, but about one magnetic run in fifty ended in another state."}, "notes": ["The values with spin–orbit coupling rest on a further run, with no atom moved. All the others leave it out.", "The hull is built from a list of measured and predicted phases of these elements, in the same method. Most of those were relaxed by a learned potential and then loosely by DFT, which in a few left the potential's cell as it was.", "A label such as P1 counts that element's sites, in the structure's order.", "The gap in r²SCAN is typically 20 to 30% too narrow, by our tests."], "values": {"formation_energy_eV_per_atom": -2.071, "energy_above_hull_meV_per_atom": 53, "cohesive_energy_eV_per_atom": 4.92, "band_gap_eV": 3.45, "gap_is_direct": false, "least_direct_gap_eV": 3.53, "density_g_per_cm3": 4.34, "volume_Å3_per_atom": 12.46, "magnetic_order": "none", "formation_energy_with_spin_orbit_eV_per_atom": -2.068, "band_gap_with_spin_orbit_eV": 3.45, "least_direct_gap_with_spin_orbit_eV": 3.52, "dimensions_of_bonding": 3, "is_polar": false, "nearest_neighbours_Å": {"P–O": 1.51, "Zn–O": 2.0, "Sn–O": 2.11}, "neighbours": {"Zn": "5 O at 2.00 to 2.19 Å [ZnO₅ square pyramid]", "Sn": "5 O (2 at 2.11 to 2.16 and 3 at 2.54 to 2.63 Å, the nearest two 85° apart) [1 more O at 3.12 Å]", "P1 and P2": "4 O at 1.51 to 1.62 Å", "O1": "1 P at 1.55 Å and 2 Zn at 2.11 and 2.12 Å", "O2, O3 and O5": "1 P at 1.52 to 1.53 Å, 1 Zn at 2.00 to 2.19 Å (P–O–Zn 128 to 140°) and 1 Sn at 2.54 to 2.63 Å", "O4 and O6": "1 P at 1.51 Å and 1 Sn at 2.11 to 2.16 Å (P–O–Sn 122 to 132°)", "O7": "2 P at 1.61 and 1.62 Å (129° apart)"}, "shortest_distances_of_other_pairs_Å": {"Zn–Zn": 3.2, "Sn–Sn": 3.37, "Zn–Sn": 3.54}, "lowest_mixture_of_other_formulas": [{"formula": "Sn2P2O7", "space_group": "P-1", "share_of_atoms": 0.5, "formation_energy_eV_per_atom": -2.061, "structure_is_from": "the Materials Project"}, {"formula": "Zn2P2O7", "space_group": "Pbcm", "share_of_atoms": 0.5, "formation_energy_eV_per_atom": -2.188, "structure_is_from": "the Materials Project"}], "energy_above_that_mixture_meV_per_atom": 53}, "structure": {"cell": {"a": 6.676, "b": 6.627, "c": 6.896, "alpha": 87.35, "beta": 81.29, "gamma": 65.32}, "sites": [["Zn", "2i", 0.1002, 0.3345, 0.3136], ["Sn", "2i", 0.2406, 0.8968, 0.843], ["P", "2i", 0.2491, 0.7649, 0.3827], ["P", "2i", 0.328, 0.3376, 0.8708], ["O", "2i", 0.1124, 0.624, 0.4182], ["O", "2i", 0.1161, 0.9976, 0.3102], ["O", "2i", 0.1416, 0.5659, 0.854], ["O", "2i", 0.3211, 0.1685, 0.7352], ["O", "2i", 0.3463, 0.2655, 0.0845], ["O", "2i", 0.3644, 0.7656, 0.5553], ["O", "2i", 0.4428, 0.6354, 0.205]], "relaxed_in": "r²SCAN", "before_relaxation": {"source": "a calculated one from the Materials Project", "space_group": "P-1", "cell": {"a": 6.697, "b": 6.857, "c": 7.035, "alpha": 85.48, "beta": 79.93, "gamma": 66.71}, "sites": [["Zn", "2i", 0.0954, 0.3473, 0.3126], ["Sn", "2i", 0.2391, 0.8846, 0.8456], ["P", "2i", 0.2466, 0.7752, 0.3845], ["P", "2i", 0.3252, 0.3338, 0.8742], ["O", "2i", 0.1103, 0.6321, 0.4265], ["O", "2i", 0.1186, 0.9958, 0.3019], ["O", "2i", 0.1474, 0.555, 0.8494], ["O", "2i", 0.3039, 0.1684, 0.757], ["O", "2i", 0.3457, 0.2758, 0.0899], ["O", "2i", 0.3603, 0.7825, 0.5525], ["O", "2i", 0.4421, 0.6459, 0.2136]]}}, "notes_on_the_results": {"notes": ["DFT reaches this structure both by itself and after a learned potential has taken the relaxation's first steps. No distortion of lower symmetry was looked for, except any that an order of spins or orbitals brings, so the crystal may be unstable against one.", "Through its 5 O, Zn shares edges with 1 Zn and 1 Sn, and corners with 1 Sn and 5 P. Through its 5 O, Sn shares an edge with 1 Zn, and corners with 1 Zn and 5 P. Through its 4 O, P1 shares corners with 3 Zn, 2 Sn and 1 P (P–O–P 129°). Through its 4 O, P2 shares corners with 2 Zn, 3 Sn and 1 P (P–O–P 129°).", "The formation energy is relative to hcp Zn, grey Sn, black P (measured enthalpies usually start from red P or else from white P, which lies higher) and O₂ molecules.", "Another structure of this formula, one from the Materials Project in space group P2_1/c, lies 21 meV per atom below the crystal. That structure has a formation energy of −2.092 eV per atom and 13.1 Å³ per atom, and is listed with 44 atoms in its primitive cell. On its own mesh of k-points, that structure's gap is 3.8 eV in r²SCAN.", "The Zn₂P₂O₇ in the mixture lies 3 meV per atom below a measured form, which is in space group C2/c (COD 2310787).", "No moments survive from a start with parallel spins.", "The band gap is indirect, from a point near k = (0.27, 0.4, 0.09) to Γ. The least direct gap lies at Γ. Here k is in the reciprocal axes of the conventional cell."]}, "run_times": {"relaxation_and_ground_state": ["The learned potential PET-MAD, first guess at the structure, which DFT may not use (22 atoms): 17 s on 4 vCPUs (AMD EPYC).", "r²SCAN single point, 3 runs (22 atoms): from 8 s (48 k-points, spin-polarised) to 11 s (180 k-points) on 16 vCPUs, summing to 29 s.", "r²SCAN single point (22 atoms, 3×3×3 k-mesh): 8 s on 4 vCPUs (AMD EPYC).", "r²SCAN relaxation, 2 runs (22 atoms): 8 s (48 k-points, 8 steps) and 14 s (3×3×3 k-mesh, 11 steps) on 16 vCPUs.", "r²SCAN single point with band energies, 3 runs (22 atoms, 48 k-points): from 5 s (bands at 15 k-points) to 22 s (bands at 155 k-points) on 16 vCPUs, summing to 34 s.", "r²SCAN+SOC single point with band energies (22 atoms, 3×3×3 k-mesh, bands at 14 k-points): 15 s on 16 vCPUs (AMD EPYC).", "Together these used 28 vCPU-minutes."]}}